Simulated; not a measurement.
{"material": "amorphous SiO₂/largely crystalline HfO₂ with an oxide layer of 75% Al and 25% Pb", "family": "dipole layers between amorphous silica and largely crystalline hafnia", "design": {"dopant": "Pb", "codopant": "Al", "share": 75}, "added_cations_1e14_per_cm2": {"Al": 5.44, "Pb": 1.81}, "method": "Learned potentials made this structure. NEP89 quenched the two films, and PET-MAD relaxed them, and then, with every mass set to 25 u, melted the middle of the stack at 5000 K, held it at 3200 K for 4.5 ps, cooled it to 1400 K in 9 ps and then to 100 K, and relaxed it. r²SCAN at 500 eV (PAW, Γ point, dipole correction) then relaxed it for up to 12 steps, towards 0.12 eV/Å. Atoms tagged 0 stayed where the potentials put them, and those tagged 2 moved as one body. The undoped stacks' and crystalline oxides' values were calculated beforehand in the DFT code, with the same PAW files. A threshold shift is the vacuum step of a blank, which is the same stack with a layer of HfO₂, less this stack's.", "check_against_measurements": "This method missed its check: for six elements, differences between mean shifts were 0.32 V off, where 0.25 was allowed and predicting no change gives 0.44. That supports a large change's direction, and not its size. The other quantities are unchecked. Measured with Al alone, in other stacks: +40 mV for each 10¹⁴/cm² (Suarez-Segovia et al., IEEE Electron Device Letters), and +0.12 V for 0.56 nm of its oxide (Zheng et al., IEEE Transactions on Electron Devices, 2022). No measured shift was compared for Pb.", "limits": "There is no silicon channel, gate metal or fixed charge, and the layer was put at the interface by hand. The potentials have no explicit long-range electrostatics. PET-MAD's energies favour large dipoles more than r²SCAN's do, so it probably exaggerates differences between layers. The slab's free faces can set its gap. The melt's height is fixed by an assumed volume for each oxide, which the added thickness mostly repeats.", "note": "This is one small glass. Its step scatters from glass to glass by 0.6 to 1.2 V, depending on the layer, so only the mean of many is a prediction. A state's shares are as the DFT code divides it among the atoms, and another division would give other shares.", "zero_of_the_shifts": "The blank only adds HfO₂ to HfO₂, which should shift nothing, yet its vacuum step lies 0.26 ± 0.05 V from that of the stack with no layer, for an unknown cause. So the zero of these shifts is unsure by about that much, and those from the blank were mostly more negative than the measured ones. This layer's mean shift is negative from the blank and positive from the stack with no layer, so the calculation doesn't show which way it moves a threshold.", "threshold_shift_of_all_cells_V": {"mean": -0.208, "standard_error": 0.081, "cells": 128, "mean_from_the_stack_with_no_layer": 0.057}, "r2SCAN": {"vacuum_step_hafnia_less_silica_eV": -0.058, "slab_gap_eV": 3.995, "highest_filled_state_shares": {"O": 0.96, "Si": 0.0, "Hf": 0.04, "Al": 0.0, "Pb": 0.0}, "lowest_empty_state_shares": {"O": 0.6, "Si": 0.39, "Hf": 0.0, "Al": 0.0, "Pb": 0.01}, "threshold_shift_V": -0.908, "largest_force_left_eV_per_angstrom": 0.114, "dopants": {"Al": {"effective_coordination_number": 4.1, "oxygen_bond_angstrom": 1.792, "share_of_its_oxygens_on_Si": 0.55, "share_of_its_oxygens_on_Hf": 0.59}, "Pb": {"effective_coordination_number": 3.44, "oxygen_bond_angstrom": 2.352, "share_of_its_oxygens_on_Si": 0.57, "share_of_its_oxygens_on_Hf": 0.86}}, "Si_O_Si_bridges": 39, "oxygens_on_one_Si": 18, "O_O_bonds": 0}, "HSE06_on_that_structure": {"vacuum_step_hafnia_less_silica_eV": -0.103, "slab_gap_eV": 4.934}, "structure_from_the_learned_potentials": {"cell_angstrom": [10.5, 10.5, 29.0], "elements": "O Si Si Si O O O Si O O O O O O O Si O O Si Si O O Si O O Si O O Si O Si O Si O Si O O O Si O O O O O Si Si O O O Si O O O O Si O O Si O O O O O Si O Si O Si Si Si O O O O Hf O O O Hf Hf O Hf O Hf Hf O O Hf O O O O Hf O O O O Hf Hf O O O Hf O O Hf O O O O Hf O Hf Hf O O Hf Hf Hf O O O O O O O O O Hf O O Hf Hf Hf Hf O O O O Hf O O O O O O O Al O Al Al Al O Al O Pb O Al O Pb O O O", "tags": "0001010110010101001110110111000101111000000100001001010101111010110001011212121111122222121211121222222211212221121212112122121111212212112221111111111111111111111", "positions_angstrom": [[7.743, 0.365, 5.827], [9.655, 6.299, 8.446], [7.18, 1.645, 6.702], [9.94, 7.485, 11.287], [1.966, 5.513, 6.03], [2.8, 3.875, 10.034], [10.245, 7.582, 7.661], [2.111, 9.194, 10.6], [1.83, 0.197, 11.114], [6.762, 8.245, 5.633], [7.498, 1.3, 8.28], [0.821, 2.574, 11.092], [8.402, 5.485, 7.796], [5.937, 8.911, 12.382], [0.429, 5.288, 8.368], [6.615, 0.925, 14.042], [3.124, 0.401, 7.054], [3.268, 7.054, 7.792], [7.467, 6.357, 16.143], [2.069, 3.516, 11.465], [6.897, 7.021, 10.958], [9.973, 4.476, 6.076], [5.615, 5.988, 11.194], [4.738, 6.599, 12.446], [5.882, 6.712, 7.62], [0.001, 5.051, 13.142], [8.767, 8.631, 11.798], [7.102, 9.807, 10.317], [1.796, 0.036, 7.924], [5.55, 1.588, 6.503], [4.544, 6.226, 8.378], [0.832, 8.231, 10.967], [3.195, 3.532, 8.47], [9.377, 6.766, 9.96], [0.688, 10.057, 14.822], [5.094, 1.288, 13.46], [9.359, 3.984, 13.413], [1.057, 1.199, 8.818], [6.973, 10.341, 8.829], [4.412, 6.795, 5.494], [4.245, 4.676, 7.996], [9.366, 8.758, 5.642], [4.045, 2.17, 8.579], [5.963, 4.471, 11.401], [7.913, 9.271, 6.222], [8.308, 4.665, 6.398], [7.144, 5.593, 5.595], [2.264, 9.379, 8.969], [3.236, 2.862, 12.414], [2.872, 6.86, 6.214], [5.365, 10.351, 8.471], [4.646, 6.372, 9.948], [7.734, 9.245, 7.871], [3.419, 8.672, 11.404], [6.051, 6.814, 6.008], [1.777, 3.125, 14.645], [7.751, 3.126, 6.372], [7.132, 8.565, 11.355], [9.718, 0.55, 10.764], [6.064, 7.25, 15.86], [4.538, 5.582, 17.876], [1.903, 3.441, 7.458], [9.973, 6.46, 12.508], [0.908, 4.65, 6.935], [1.352, 4.752, 12.246], [4.458, 8.206, 12.561], [0.64, 10.018, 6.953], [0.274, 8.526, 6.462], [4.538, 0.976, 7.621], [0.667, 1.128, 10.418], [1.712, 7.989, 5.824], [4.069, 1.269, 16.448], [9.503, 2.772, 15.954], [2.234, 6.081, 21.685], [7.739, 2.458, 19.088], [10.207, 2.585, 21.478], [4.426, 9.159, 16.715], [2.234, 9.581, 21.688], [1.234, 2.65, 19.273], [2.485, 6.042, 18.71], [9.785, 2.244, 18.603], [9.346, 5.686, 19.135], [7.508, 4.964, 15.381], [3.7, 9.58, 23.085], [6.364, 0.837, 21.984], [7.48, 2.588, 21.686], [4.952, 6.086, 21.501], [6.364, 7.835, 21.984], [4.466, 0.173, 18.878], [4.995, 0.834, 23.458], [5.809, 2.656, 18.214], [7.81, 4.337, 23.502], [5.624, 7.441, 18.147], [7.139, 0.718, 19.888], [8.002, 4.341, 19.687], [7.477, 9.586, 21.689], [7.351, 6.269, 17.778], [3.7, 2.579, 23.086], [8.957, 2.585, 23.066], [10.249, 7.835, 23.433], [7.809, 0.838, 23.501], [10.205, 6.084, 21.478], [3.699, 6.08, 23.083], [4.952, 9.585, 21.502], [6.547, 7.861, 19.886], [7.994, 9.314, 19.452], [2.552, 7.829, 23.502], [2.199, 5.235, 16.815], [2.552, 4.33, 23.501], [4.995, 7.831, 23.459], [1.12, 0.83, 21.966], [1.746, 2.532, 17.378], [0.086, 6.91, 15.988], [1.12, 4.33, 21.964], [0.913, 8.464, 15.09], [2.552, 0.83, 23.506], [3.412, 2.028, 14.542], [8.957, 6.084, 23.066], [0.682, 3.748, 16.19], [9.316, 7.715, 19.274], [10.25, 4.332, 23.434], [6.781, 9.233, 17.844], [10.248, 0.835, 23.434], [4.995, 4.334, 23.46], [2.98, 3.949, 19.165], [4.953, 2.587, 21.503], [1.678, 0.815, 19.931], [4.107, 8.508, 14.08], [3.045, 9.588, 19.658], [1.452, 8.058, 19.936], [2.235, 2.579, 21.688], [4.182, 3.612, 17.576], [1.119, 7.831, 21.964], [8.956, 9.584, 23.066], [5.801, 0.504, 17.427], [7.479, 6.085, 21.687], [6.302, 10.293, 15.225], [0.699, 4.71, 19.636], [7.81, 7.835, 23.5], [6.364, 4.336, 21.984], [10.205, 9.585, 21.478], [9.932, 5.224, 17.236], [9.649, 10.027, 18.409], [4.268, 3.622, 15.493], [0.572, 5.456, 14.654], [7.67, 0.395, 12.929], [7.134, 2.306, 14.617], [3.012, 10.272, 16.652], [0.96, 7.269, 17.732], [5.356, 8.775, 15.279], [8.331, 3.516, 14.824], [0.384, 8.718, 18.65], [2.24, 0.222, 15.054], [9.23, 10.453, 12.328], [3.781, 7.689, 19.059], [3.291, 5.489, 14.731], [8.706, 7.33, 15.729], [9.484, 1.016, 17.219], [7.734, 1.263, 17.382], [5.23, 2.385, 11.325], [10.268, 0.194, 15.941], [0.083, 10.309, 13.36], [1.946, 9.706, 17.922]]}, "structure_after_r2SCAN": {"cell_angstrom": [10.5, 10.5, 29.0], "elements": "O Si Si Si O O O Si O O O O O O O Si O O Si Si O O Si O O Si O O Si O Si O Si O Si O O O Si O O O O O Si Si O O O Si O O O O Si O O Si O O O O O Si O Si O Si Si Si O O O O Hf O O O Hf Hf O Hf O Hf Hf O O Hf O O O O Hf O O O O Hf Hf O O O Hf O O Hf O O O O Hf O Hf Hf O O Hf Hf Hf O O O O O O O O O Hf O O Hf Hf Hf Hf O O O O Hf O O O O O O O Al O Al Al Al O Al O Pb O Al O Pb O O O", "tags": "0001010110010101001110110111000101111000000100001001010101111010110001011212121111122222121211121222222211212221121212112122121111212212112221111111111111111111111", "positions_angstrom": [[7.743, 0.365, 5.827], [9.655, 6.299, 8.446], [7.18, 1.645, 6.702], [9.986, 7.584, 11.271], [1.966, 5.513, 6.03], [2.806, 3.928, 10.004], [10.245, 7.582, 7.661], [2.158, 9.264, 10.6], [1.877, 0.267, 11.1], [6.762, 8.245, 5.633], [7.498, 1.3, 8.28], [0.851, 2.635, 11.074], [8.402, 5.485, 7.796], [6.049, 9.037, 12.408], [0.429, 5.288, 8.368], [6.717, 1.233, 14.02], [3.124, 0.401, 7.054], [3.268, 7.054, 7.792], [7.608, 6.718, 16.056], [2.078, 3.607, 11.444], [6.913, 7.12, 10.947], [9.973, 4.476, 6.076], [5.623, 6.106, 11.228], [4.77, 6.782, 12.461], [5.882, 6.712, 7.62], [0.106, 5.219, 13.134], [8.825, 8.739, 11.786], [7.14, 9.871, 10.318], [1.796, 0.036, 7.924], [5.55, 1.588, 6.503], [4.544, 6.226, 8.378], [0.891, 8.303, 10.97], [3.195, 3.532, 8.47], [9.418, 6.823, 9.957], [0.8, 10.353, 14.818], [5.214, 1.604, 13.425], [9.434, 4.196, 13.43], [1.057, 1.199, 8.818], [6.973, 10.341, 8.829], [4.412, 6.795, 5.494], [4.245, 4.676, 7.996], [9.366, 8.758, 5.642], [4.045, 2.17, 8.579], [5.982, 4.603, 11.495], [7.913, 9.271, 6.222], [8.308, 4.665, 6.398], [7.144, 5.593, 5.595], [2.264, 9.379, 8.969], [3.258, 2.987, 12.383], [2.872, 6.86, 6.214], [5.365, 10.351, 8.471], [4.665, 6.398, 9.946], [7.734, 9.245, 7.871], [3.519, 8.799, 11.34], [6.051, 6.814, 6.008], [1.693, 3.156, 14.6], [7.751, 3.126, 6.372], [7.203, 8.643, 11.362], [9.746, 0.614, 10.752], [6.228, 7.61, 15.678], [4.629, 6.028, 17.536], [1.903, 3.441, 7.458], [10.031, 6.616, 12.522], [0.908, 4.65, 6.935], [1.355, 4.872, 12.138], [4.535, 8.396, 12.537], [0.64, 10.018, 6.953], [0.274, 8.526, 6.462], [4.538, 0.976, 7.621], [0.697, 1.182, 10.422], [1.712, 7.989, 5.824], [4.212, 1.499, 16.309], [9.647, 3.102, 15.967], [2.166, 6.584, 21.598], [7.851, 2.927, 19.028], [10.14, 3.088, 21.391], [4.457, 9.283, 16.617], [2.167, 10.084, 21.6], [1.336, 3.156, 19.248], [2.392, 6.553, 18.749], [9.953, 2.704, 18.534], [9.352, 6.194, 18.97], [7.568, 5.259, 15.403], [3.633, 10.083, 22.998], [6.297, 1.34, 21.896], [7.412, 3.091, 21.599], [4.885, 6.589, 21.414], [6.297, 8.338, 21.896], [4.487, 0.493, 18.701], [4.928, 1.337, 23.371], [5.841, 3.079, 18.172], [7.743, 4.84, 23.415], [5.646, 7.933, 18.036], [7.117, 1.206, 19.774], [8.059, 4.818, 19.557], [7.41, 10.09, 21.601], [7.461, 6.782, 17.696], [3.633, 3.082, 22.998], [8.89, 3.088, 22.979], [10.182, 8.338, 23.346], [7.742, 1.341, 23.414], [10.138, 6.587, 21.391], [3.632, 6.583, 22.996], [4.884, 10.088, 21.415], [6.51, 8.365, 19.796], [8.004, 9.788, 19.405], [2.485, 8.332, 23.414], [2.125, 5.779, 16.802], [2.485, 4.833, 23.414], [4.928, 8.334, 23.371], [1.053, 1.333, 21.879], [2.077, 3.082, 17.411], [0.261, 7.157, 15.916], [1.053, 4.833, 21.876], [1.05, 8.767, 15.107], [2.484, 1.333, 23.419], [3.444, 2.338, 14.502], [8.89, 6.587, 22.978], [0.853, 4.083, 16.103], [9.302, 8.218, 19.253], [10.183, 4.835, 23.347], [6.851, 9.697, 17.747], [10.18, 1.338, 23.346], [4.928, 4.837, 23.372], [3.08, 4.591, 19.203], [4.886, 3.09, 21.415], [1.743, 1.301, 19.843], [4.176, 8.843, 14.013], [3.056, 10.03, 19.606], [1.464, 8.532, 19.854], [2.168, 3.082, 21.6], [4.191, 4.043, 17.599], [1.052, 8.334, 21.876], [8.889, 10.088, 22.979], [5.923, 0.994, 17.383], [7.412, 6.588, 21.599], [6.395, 10.625, 15.207], [0.718, 5.204, 19.588], [7.743, 8.338, 23.413], [6.297, 4.839, 21.897], [10.138, 10.088, 21.391], [9.955, 5.555, 17.143], [9.669, 10.527, 18.369], [4.16, 3.967, 15.527], [0.751, 5.658, 14.593], [7.733, 0.63, 12.909], [7.26, 2.586, 14.628], [3.151, 10.529, 16.597], [0.814, 7.656, 17.76], [5.461, 9.126, 15.183], [8.43, 3.818, 14.857], [0.362, 9.194, 18.567], [2.361, 0.475, 14.998], [9.273, 10.603, 12.345], [3.8, 8.07, 19.0], [3.862, 6.198, 15.213], [8.884, 7.592, 15.563], [9.588, 1.48, 17.126], [7.841, 1.775, 17.323], [5.293, 2.525, 11.308], [10.408, 0.55, 15.929], [0.134, 10.516, 13.364], [1.995, 10.079, 17.845]]}, "run_times": ["melt and quench of 2 cells with the learned potential PET-MAD, 64 runs (163 atoms): 2,264 to 5,360 s each on 4 vCPUs (AMD EPYC, Intel Xeon).", "r²SCAN relaxation, 128 runs (163 atoms): 98 to 851 s each on 16 vCPUs (AMD EPYC, Intel Xeon).", "HSE06 single point, 4 runs (163 atoms): 408 to 839 s each on 16 vCPUs (AMD EPYC, Intel Xeon)."]}